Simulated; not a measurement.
{"formula": "LaCuAgZn3", "space_group": "P-6m2", "property": "plasma frequency and Fermi velocity", "method": {"name": "r²SCAN", "program": "The DFT code and BoltzTraP2 26.3.1", "known_error": "In our tests on 28 metals, its plasma frequencies missed the measured ones by 13% in the median and were mostly too high, most of all in the magnets Fe and FeSn, at 1.7 and 2.6 times the measured."}, "notes": ["BoltzTraP2 interpolated the bands from 363 irreducible k-points. The sums over the Fermi surface are at 300 K, without spin–orbit coupling. The plasma frequency is Drude's, unscreened. All electrons are taken to have one mean free path λ, which isn't calculated. Correlations that make electrons heavier are left out."], "structure": {"cell": {"a": 5.376, "c": 4.329}, "sites": [["La", "1a", 0, 0, 0], ["Cu", "1c", "1/3", "2/3", 0], ["Ag", "1e", "2/3", "1/3", 0], ["Zn", "3k", 0.4945, 0.5055, 0.5]], "relaxed_in": "r²SCAN", "starting_structure": "a calculated one from the Open Quantum Materials Database"}, "values": {"plasma_frequency_eV": 5.12, "rms_fermi_velocity_1e5_m_per_s": 6.27, "resistivity_times_mean_free_path_1e-16_ohm_m2": 12.5, "lowest_plasma_frequency_eV": 4.96, "highest_plasma_frequency_eV": 5.42, "resistivity_times_mean_free_path_along_best_axis_1e-16_ohm_m2": 11.9, "resistivity_times_mean_free_path_along_worst_axis_1e-16_ohm_m2": 12.7}, "ground_state": {"method": "r²SCAN", "program": "dft", "energy_above_hull_meV_per_atom": 16, "magnetic_order": "none"}, "notes_on_the_results": {"notes": ["The plasma frequency is 4.96 eV in the ab plane and 5.42 along c, with a root mean square of 5.12. On their own k-mesh, these sums have 0.46 states per eV and atom at the Fermi level.", "The resistivity times λ is 12.7 × 10⁻¹⁶ Ω m² in the ab plane and 11.9 along c, with a harmonic mean of 12.5."]}, "run_times": {"this_property": ["r²SCAN single point with band energies, 4 runs (6 atoms, 576 k-points): from 17 s (bands at 72 k-points) to 35 s (bands at 320 k-points) on 4 vCPUs (AMD EPYC), summing to 1.7 min.", "r²SCAN single point with band energies (6 atoms, 576 k-points, bands at 363 k-points): 10 s on 16 vCPUs (AMD EPYC).", "BoltzTraP2, band interpolation and Boltzmann transport, 3 runs (6 atoms, 5 bands): from 9 s (72 irreducible k-points) to 10 s (363 irreducible k-points) on 4 vCPUs (Intel Xeon), summing to 29 s.", "Together these used 11 vCPU-minutes."]}}